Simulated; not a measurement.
{"what": "The passage of one Cr atom through graphene with a four-atom hole (one C and its three neighbours).", "series": ["Metals through graphene with a four-atom hole (one C and its three neighbours) (the metal changes)", "Cr through openings in graphene (the opening changes)"], "method": "Plane-wave PAW DFT in our DFT code, with a smooth cutoff about 480 eV, Gaussian smearing of 0.05 eV, a dipole correction and a search for lower electronic states at each minimum and top. Structures, and every value that names no other method, are from r²SCAN+rVV10 on a shifted 2×2 k-mesh, at its own lattice constant. The values of HSE06+rVV10, rev-vdW-DF2, RPBE are single points at those structures, and not their own minima or saddles. HSE06's rVV10 has our DFT code's own fitted damping. RPBE has no dispersion. Each value under energies includes the change that r²SCAN+rVV10 gave on a shifted 4×4 k-mesh. The periodic cell is neutral, with one guest, and the sheet free-standing, with no substrate, metal film or field. Energies are static, with no zero-point or thermal terms, and with collinear spin and no spin–orbit coupling.", "search": "The learned potential PET-MAD-S 1.6 proposed the structures: it dropped the atom on up to ten spots of each face (or of one, where they're alike) and put it at 16 random places in the sheet, all within 3.0 Å of the defect's middle. The minima and tops given here were then relaxed in r²SCAN+rVV10, with every atom free and the cell fixed, the tops by a climbing elastic band. The atom was also dropped into the widest channel in r²SCAN+rVV10 itself. The path is the lowest over all those hops, which may be joined through copies by symmetry. Hops that looked far lower than the highest weren't climbed. No path was tried on which the atom stays behind in place of one of the sheet's, so a lower route may exist. The landings and the path were chosen on the coarser k-mesh. In choosing the deepest minimum, one more within 0.15 eV of the lowest was also compared on the finer one.", "lab_check": "The barriers are unchecked, as we found no measured one for a metal's passage through a known opening. Against related measurements, mostly on supported sheets or bulk crystals, r²SCAN+rVV10 missed two of our marks. Taking a top under the free atom's energy plus 0.3 eV as passable, it gave 4 of 5 reported outcomes (3 of them inferred with DFT's help), but not the only one that was blocked, Au at bilayer silica. For K on graphene it gave a binding 46% (0.46 eV) stronger, and a height just over 7% lower, than those on graphite, against marks of 25% and 7%. It met our marks on 6 bond lengths in graphene's holes (1.2% off on average; 4 are EXAFS fits of N-doped carbon powders) and on adatoms' sites and magnetism (5 of 6 right, but not Co's site).", "known_errors": "The search can miss a lower path or minimum. A second one, with other random starts and twice the effort, moved 5 of 58 random cases' barriers by over 0.1 eV: one down by 0.4 eV (53%), and four up by 8 to 14%. Another learned potential led DFT to a barrier over 0.1 eV lower in 2 of 27 (by 4 to 5%), and to such a deeper minimum in 1 of 28 (by 7% of its binding). Cells about twice as large moved 10 barriers by 0.05 eV on average (1.5% of their mean, but 45% of the smallest), and their binding energies by up to 7%, though the cases that depend most on the k-mesh weren't among them. In 4 cases VASP, on the same structures, differed by up to 0.02 eV in the barrier (at most 8%) and up to 0.13 eV in the binding energy (29% of that one).", "definitions": "A minimum counts if the guest has pulled none of the sheet's atoms from its place and lies within 3.8 Å of the defect's axis, or else only where no other was found. A landing is the lowest such one that an atom dropped from that side relaxed into, which can lie within the sheet, or at which the proposed paths stopped at over 0.5 Å from the middle on that side, if the way from there has the same top. A barrier is the path's top over that landing, so it leaves out the energy to get away again afterwards. The binding energy is the free atom's and the empty sheet's, less that of the deepest minimum that counts, which needn't lie on the path. A height is over the sheet's middle plane, as that lies about the atom. The solid metal is antiferromagnetic bcc Cr.", "empty_sheet": {"cell": "C68", "unstrained_lattice_constant_A": 2.455, "faces_are_alike": true, "widest_straight_channel_radius_to_the_nuclei_A": 2.25, "buckling_A": 0.0, "cell_moment_muB": {"r²SCAN+rVV10": 1.0, "HSE06+rVV10": 1.0, "rev-vdW-DF2": 0.0, "RPBE": 0.0}, "about_the_moments": "On the finer k-mesh r²SCAN+rVV10 gives the cell 1.22 μB, so these moments, and the splitting of any levels, come partly from the coarser one.", "work_function_of_the_upper_face_eV": 4.84, "about": "This is the lowest form that was found from starts near the plain cut. One whose atoms have hopped to other sites could be lower.", "largest_move_as_the_opening_relaxed_A": 0.43}, "free_atom_moment_muB": {"r²SCAN+rVV10": 6.0, "HSE06+rVV10": 6.0, "rev-vdW-DF2": 6.0, "RPBE": 6.0}, "outcome": "From above the atom relaxes as far as it does from below, so no barrier was found on the way in. What holds it back is the depth of its minimum. In r²SCAN+rVV10 the opening holds the atom 3.0 eV more tightly than the perfect sheet does, so getting away costs more than passing.", "energies": {"barrier_from_above_eV": {"r²SCAN+rVV10": 0.0}, "binding_energy_eV": {"r²SCAN+rVV10": 3.41, "HSE06+rVV10": 3.08, "rev-vdW-DF2": 3.1, "RPBE": 2.15}, "deepest_minimum_over_the_solid_metal_eV": {"r²SCAN+rVV10": 0.34}, "deepest_minimum_over_an_adatom_on_the_perfect_sheet_eV": {"r²SCAN+rVV10": -2.99, "HSE06+rVV10": -2.82, "rev-vdW-DF2": -2.69, "RPBE": -2.19}}, "agreement": {"binding_energy": "The 4 functionals span 1.26 eV (37% of r²SCAN+rVV10's value), and agree on the sign."}, "landing_from_above": {"height_A": -0.0, "nearest_neighbours_A": {"C": [1.93, 1.94]}, "guest_hirshfeld_moment_muB": 3.44, "guest_bader_charge_e": 1.14, "sheet_bonds_opened": ["C–C from 1.74 to 2.49 Å"], "largest_move_of_a_sheet_atom_A": 0.38, "cell_moment_muB": {"r²SCAN+rVV10": 2.0, "HSE06+rVV10": 2.0, "rev-vdW-DF2": 2.92, "RPBE": 2.77}, "about_the_moments": "On the finer k-mesh r²SCAN+rVV10 gives the cell 2.21 μB, so these moments, and the splitting of any levels, come partly from the coarser one.", "work_function_of_the_upper_face_eV": 4.56}, "structures": {"about": "Cartesian positions in Å, from r²SCAN+rVV10, of the guest and of 24 of the sheet's atoms about its way.", "cell": [[14.728, 0.0, 0.0], [-7.364, 12.755, 0.0], [0.0, 0.0, 14.0]], "empty": ["C -0.87 2.08 0.00", "C -2.41 4.20 0.00", "C -1.16 3.49 0.00", "C 1.37 -1.79 0.00", "C 2.44 -2.75 0.00", "C 2.23 -0.29 0.00", "C 3.61 -0.74 0.00", "C 0.87 2.08 0.00", "C 2.08 1.20 0.00", "C 0.00 4.28 0.00", "C 1.16 3.49 0.00", "C 3.71 -2.14 0.00", "C 3.50 2.02 0.00", "C 2.41 4.20 0.00", "C 3.61 3.46 0.00", "C -3.61 -0.74 0.00", "C -3.71 -2.14 0.00", "C -2.44 -2.76 0.00", "C -2.24 -0.28 0.00", "C -3.50 2.02 0.00", "C -2.09 1.21 0.00", "C 0.00 -4.04 0.00", "C -1.37 -1.79 0.00", "C 0.00 -2.41 0.00"], "landing_from_above": ["Cr 0.02 0.59 0.00", "C -1.24 2.06 0.00", "C -2.46 4.22 0.00", "C -1.23 3.48 0.00", "C 1.32 -1.94 0.00", "C 2.45 -2.76 0.00", "C 2.44 -0.12 0.00", "C 3.68 -0.74 0.00", "C 1.25 2.07 0.00", "C 2.44 1.33 0.00", "C 0.00 4.20 0.00", "C 1.24 3.48 0.00", "C 3.72 -2.14 0.00", "C 3.69 2.08 0.00", "C 2.46 4.22 0.00", "C 3.69 3.51 0.00", "C -3.68 -0.74 0.00", "C -3.73 -2.15 0.00", "C -2.46 -2.77 0.00", "C -2.43 -0.14 0.00", "C -3.68 2.07 0.00", "C -2.43 1.32 0.00", "C 0.00 -4.09 0.00", "C -1.33 -1.93 0.00", "C -0.01 -2.55 0.00"]}, "run_times": ["relaxation with r²SCAN+rVV10 in our DFT code (2 atoms): 4 s on 8 vCPUs (AMD EPYC).", "starting structures, relaxed by the learned potential PET-MAD-S 1.6 (68 atoms): 57 s on 4 vCPUs (AMD EPYC).", "r²SCAN+rVV10 relaxations in our DFT code, with searches for lower electronic states, 24 runs (68 to 69 atoms): 73 to 345 s each on 16 vCPUs (AMD EPYC).", "a search for resting places and paths, by the learned potential PET-MAD-S 1.6 (69 atoms): 136 s on 8 vCPUs (AMD EPYC).", "single points in our DFT code, with searches for lower electronic states, by r²SCAN+rVV10, rev-vdW-DF2, RPBE, 4 runs (1 to 69 atoms): 35 to 470 s each on 16 vCPUs (AMD EPYC, AMD EPYC 9755).", "HSE06+rVV10 single point in our DFT code, started from r²SCAN+rVV10's, with searches for lower electronic states, 3 runs (1 to 69 atoms): 17 to 62 s each on one H200.", "r²SCAN+rVV10 relaxation of the solid metal in our DFT code (2 atoms): 10 s on 8 vCPUs (AMD EPYC)."]}